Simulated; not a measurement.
{"formula": "V5Ru6Rh", "space_group": "Immm", "property": "magnetic ground state among collinear orders", "method": {"name": "r²SCAN", "program": "dft", "known_error": "On metals of V to Ni other than oxides and halides in our tests, it told rightly whether a magnet has a net moment or is an antiferromagnet in 82 of 96, made strong magnets' net moments 14% too large on average, and gave moments to 13 of 22 that have no magnetic order. Its competing phases and elements may have used any of our builds. Put on one zero, their energies agreed within 0.13 meV per atom in nine of ten, but about one magnetic run in fifty ended in another state."}, "values": {"magnetic_order": "none", "kind_of_order_is_decided_in_this_method": true, "net_moment_μB_per_formula_unit": 0.0}, "structure": {"cell": {"a": 4.063, "b": 6.551, "c": 12.147}, "sites": [["V", "2a", 0, 0, 0], ["V", "4i", 0, 0, 0.358], ["V", "4j", 0.5, 0, 0.1847], ["Ru", "4h", 0, 0.2831, 0.5], ["Ru", "8l", 0, 0.228, 0.1694], ["Rh", "2d", 0.5, 0, 0.5]], "relaxed_in": "r²SCAN", "starting_structure": "a calculated one from the Alexandria database"}, "ground_state": {"method": "r²SCAN", "program": "dft", "energy_above_hull_meV_per_atom": 49}, "notes_on_the_results": {"notes": ["No lower state came from starting with parallel or opposed spins."]}}